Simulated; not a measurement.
{"material": "amorphous Hf₆₉La₁₇Al₁₄ oxynitride with 27% N", "family": "amorphous high-κ oxides", "design": {"base": "Hf", "second": "La", "second_percent": 17, "third": "Al", "third_percent": 14, "fourth": null, "fourth_percent": 0, "nitrogen": 27}, "nominal_atomic_percent": {"Al": 5.33, "Hf": 26.28, "La": 6.47, "N": 16.72, "O": 45.2}, "method": "One cell of this glass, which learned potentials quenched from the melt and DFT then relaxed. One cell's values scatter about the glass's. Springs kept the hot anions from pairing. So fast a quench leaves more disorder than a real glass has, and the composition may really crystallise or unmix. VASP then calculated the cells in r²SCAN+rVV10 at one k-point, without spin. A cell counts as relaxed if no force is over 0.15 eV/Å. A learned potential proposes how the ions follow a strain or a field, and directions in which it slides are pinned. That can leave one cell's modulus a fifth too high. The moduli are Voigt's averages, an upper bound. Neighbours are counted within 1.32 times the cation's usual distance to its three nearest anions, and their means are over the cations. The mean bond length averages each kind of bond's median. The formation energy is from the elements' crystals and molecules, whose runs had their own cutoff and k-meshes, with no correction. The electrons' responses are plain r²SCAN's. The spectrum is of independent electrons on a finer mesh, with the empty bands raised by HSE06's shift. Tauc's line is fitted where α is 30,000 to 200,000 per cm, and no gap is given where it ends well below the cells' lowest transitions. The index is at 633 nm, from ε∞ in a finite field, with that spectrum's dispersion.", "check_against_measurements": {"summary": "Against measurements on dense films and bulk glasses of oxides and oxynitrides, this method's mean error, and its root-mean-square error in a change, were: density 1% low and 5% (45 cases); Young's modulus 18% low and 21% (29 cases); index 1% high and 3% (34 cases); dielectric constant κ 3% low and 37% (76 cases); Tauc gap 13% low and 23% (31 cases, and 1 with no value). Over amorphous materials of all sorts, they were 1% high and 2% for 50 bond lengths, and 1% high and 13% for 53 coordination numbers. No formation energy or thermal conductivity was compared.", "properties": {"density": {"bar": "met", "least_change_taken_as_resolved": "12%"}, "Young's modulus": {"bar": "missed, with an error in a change of 21% (23% among films), against a bar of 11% and 64% for predicting no change", "least_change_taken_as_resolved": "26%"}, "refractive index": {"bar": "missed, with an error in a change of 4.1% among films, against a bar of 3.5% and 19% for predicting no change", "least_change_taken_as_resolved": "7%"}, "dielectric constant κ": {"bar": "missed, with an error in a change of 37% (45% among films), against a bar of 15% and 90% for predicting no change", "least_change_taken_as_resolved": "57%"}, "Tauc gap": {"bar": "missed, with an error in a change of 23%, against a bar of 9% and 39% for predicting no change", "least_change_taken_as_resolved": "26%"}, "mean bond length": {"bar": "missed, with an error in a change of 2.7% among films, against a bar of 2% and 22% for predicting no change", "least_change_taken_as_resolved": "4%"}, "mean coordination number": {"bar": "missed, with an error in a change of 13% (15% among films), against a bar of 10% and 69% for predicting no change", "least_change_taken_as_resolved": "17%"}}}, "atoms_in_the_cell": {"Al": 6, "Hf": 25, "La": 6, "N": 16, "O": 44}, "density_g_per_cm3": 7.934, "youngs_modulus_gpa": 132.551, "mean_coordination": 5.649, "mean_bond_length_angstrom": 2.142, "formation_energy_ev_per_atom": -3.074, "bulk_modulus_gpa": 112.642, "shear_modulus_gpa": 50.829, "failures": [], "structure_from_the_learned_potential": {"cubic_cell_side_angstrom": 11.011, "positions_angstrom": {"Al": [[8.719, 4.404, 10.203], [0.48, 3.384, 10.719], [2.666, 4.613, 10.392], [9.348, 6.898, 8.58], [6.992, 9.156, 6.983], [0.002, 1.038, 3.162]], "Hf": [[4.311, 0.01, 8.089], [2.171, 2.323, 8.341], [7.115, 3.456, 5.422], [6.535, 6.62, 4.623], [0.938, 5.296, 7.578], [7.67, 8.884, 10.04], [10.056, 8.791, 6.436], [5.688, 5.503, 0.128], [8.782, 9.199, 3.696], [10.635, 8.769, 0.16], [5.128, 2.132, 10.953], [1.617, 8.394, 7.878], [4.16, 5.262, 6.698], [6.694, 0.125, 4.866], [0.167, 5.37, 1.829], [2.15, 0.501, 0.327], [1.324, 0.208, 5.91], [10.036, 2.623, 5.969], [4.696, 7.837, 9.173], [8.352, 0.193, 1.164], [1.691, 3.72, 4.88], [4.578, 4.849, 3.096], [2.501, 7.731, 0.444], [9.793, 5.57, 4.703], [6.743, 2.797, 8.411]], "La": [[5.313, 8.859, 1.862], [3.679, 1.215, 3.304], [3.968, 8.802, 5.448], [8.008, 3.468, 2.122], [9.76, 0.915, 8.869], [1.073, 8.789, 3.282]], "N": [[4.503, 6.149, 4.856], [0.568, 7.194, 1.293], [0.588, 1.918, 4.721], [1.158, 4.242, 9.26], [3.592, 6.175, 10.55], [10.822, 4.441, 6.105], [4.013, 0.822, 1.019], [8.27, 9.837, 5.696], [5.66, 1.283, 9.07], [3.301, 3.479, 3.776], [3.57, 9.048, 7.864], [2.513, 3.954, 6.804], [9.258, 10.306, 10.443], [2.972, 0.958, 6.814], [10.801, 7.15, 7.512], [8.13, 2.217, 6.764]], "O": [[2.749, 0.532, 9.353], [5.122, 3.818, 1.324], [7.705, 10.784, 3.096], [7.639, 5.015, 0.435], [8.465, 2.744, 9.597], [6.947, 9.807, 0.609], [2.477, 6.61, 7.281], [5.306, 6.411, 1.951], [6.155, 7.96, 6.022], [3.089, 8.126, 2.365], [6.246, 1.986, 4.369], [9.26, 7.559, 10.24], [1.179, 8.222, 9.817], [3.387, 3.039, 9.977], [8.973, 3.467, 4.41], [0.626, 1.701, 10.312], [1.614, 4.224, 0.846], [1.425, 1.113, 2.135], [5.091, 6.271, 8.07], [0.347, 1.825, 7.409], [5.707, 10.523, 6.522], [6.469, 4.602, 3.734], [6.217, 9.271, 8.661], [2.452, 10.512, 4.369], [10.063, 4.128, 0.388], [9.381, 5.464, 2.756], [0.085, 10.171, 7.514], [7.25, 7.954, 3.343], [7.959, 5.611, 5.611], [9.64, 1.488, 2.121], [1.36, 9.746, 0.825], [10.622, 10.51, 4.132], [8.916, 5.264, 8.737], [1.261, 8.884, 5.847], [3.974, 8.918, 10.802], [7.04, 1.664, 0.849], [5.721, 3.836, 6.829], [0.797, 5.273, 3.761], [5.912, 3.952, 9.795], [8.439, 8.333, 7.88], [6.328, 7.365, 10.47], [9.731, 9.324, 1.918], [9.988, 7.691, 4.629], [5.196, 10.227, 3.918]]}}, "structure_relaxed_by_dft": {"cubic_cell_side_angstrom": 11.015, "positions_angstrom": {"Al": [[8.719, 4.406, 10.209], [0.484, 3.386, 10.745], [2.666, 4.612, 10.4], [9.338, 6.893, 8.566], [6.997, 9.175, 6.982], [11.015, 1.044, 3.164]], "Hf": [[4.318, 0.01, 8.087], [2.157, 2.317, 8.374], [7.117, 3.457, 5.421], [6.555, 6.626, 4.647], [0.939, 5.305, 7.594], [7.669, 8.861, 10.026], [10.057, 8.803, 6.433], [5.688, 5.498, 0.13], [8.792, 9.197, 3.684], [10.638, 8.773, 0.143], [5.147, 2.122, 10.98], [1.611, 8.419, 7.873], [4.153, 5.262, 6.711], [6.704, 0.133, 4.865], [0.147, 5.375, 1.828], [2.165, 0.491, 0.326], [1.332, 0.213, 5.914], [10.046, 2.619, 5.964], [4.699, 7.834, 9.174], [8.365, 0.177, 1.17], [1.706, 3.738, 4.89], [4.571, 4.873, 3.104], [2.5, 7.732, 0.448], [9.811, 5.571, 4.706], [6.735, 2.814, 8.415]], "La": [[5.33, 8.876, 1.856], [3.69, 1.212, 3.318], [3.967, 8.772, 5.435], [7.986, 3.468, 2.134], [9.757, 0.921, 8.878], [1.076, 8.813, 3.276]], "N": [[4.506, 6.17, 4.865], [0.567, 7.201, 1.298], [0.606, 1.928, 4.712], [1.156, 4.242, 9.276], [3.595, 6.182, 10.525], [10.831, 4.439, 6.112], [4.032, 0.79, 1.034], [8.278, 9.837, 5.691], [5.668, 1.283, 9.084], [3.311, 3.483, 3.78], [3.576, 9.048, 7.851], [2.499, 3.965, 6.825], [9.269, 10.302, 10.438], [2.972, 0.983, 6.822], [10.804, 7.158, 7.516], [8.124, 2.21, 6.76]], "O": [[2.761, 0.52, 9.355], [5.168, 3.811, 1.347], [7.688, 10.765, 3.092], [7.635, 5.016, 0.431], [8.456, 2.749, 9.603], [6.963, 9.805, 0.592], [2.482, 6.624, 7.283], [5.257, 6.424, 1.932], [6.165, 7.967, 6.035], [3.091, 8.143, 2.371], [6.267, 1.996, 4.333], [9.271, 7.553, 10.23], [1.186, 8.227, 9.819], [3.371, 3.017, 10.031], [8.98, 3.478, 4.423], [0.653, 1.714, 10.284], [1.616, 4.239, 0.86], [1.412, 1.101, 2.117], [5.105, 6.261, 8.078], [0.345, 1.811, 7.403], [5.715, 10.545, 6.528], [6.464, 4.622, 3.745], [6.218, 9.283, 8.658], [2.462, 10.516, 4.378], [10.06, 4.129, 0.388], [9.375, 5.466, 2.755], [0.093, 10.171, 7.526], [7.258, 7.946, 3.347], [7.975, 5.61, 5.618], [9.626, 1.495, 2.14], [1.372, 9.735, 0.813], [10.613, 10.531, 4.142], [8.889, 5.263, 8.735], [1.253, 8.896, 5.845], [3.975, 8.915, 10.801], [7.048, 1.654, 0.853], [5.718, 3.841, 6.822], [0.798, 5.27, 3.76], [5.891, 3.951, 9.804], [8.434, 8.336, 7.88], [6.327, 7.365, 10.477], [9.749, 9.347, 1.912], [9.992, 7.698, 4.63], [5.193, 10.226, 3.927]]}}, "run_times": ["melt and quench on the learned potential PET-MAD-S 1.6 (with VASP's single points, to correct its pressure), 6 runs (97 to 102 atoms): 6,391 to 7,101 s each on 4 vCPUs (AMD EPYC).", "r²SCAN+rVV10 relaxation in VASP, 6 runs (97 to 102 atoms): 610 to 4,724 s each on 16 vCPUs (AMD EPYC, Intel Xeon).", "r²SCAN response to a field in VASP, 4 runs (97 to 102 atoms): 1,255 to 3,319 s each on 16 vCPUs (AMD EPYC, Intel Xeon).", "r²SCAN+rVV10 force constants in VASP, 4 runs (97 to 102 atoms): 788 to 1,340 s each on 16 vCPUs (AMD EPYC, Intel Xeon).", "r²SCAN+rVV10 elastic constants in VASP, 6 runs (97 to 102 atoms): 1,219 to 5,715 s each on 16 vCPUs (AMD EPYC, Intel Xeon).", "HSE06 levels in VASP, 4 runs (97 to 102 atoms): 257 to 1,133 s each on 16 vCPUs (AMD EPYC).", "r²SCAN optical spectrum in VASP, 4 runs (97 to 102 atoms): 1,088 to 1,306 s each on 16 vCPUs (AMD EPYC)."]}